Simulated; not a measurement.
{"formula": "Co3(SeO3)3·H2O", "space_group": "P-1", "property": "band gap", "method": {"name": "HSE06, without phonons or spin–orbit coupling", "program": "dft", "known_error": "In our tests on 44 magnetic insulators of 3d metals, HSE06 missed the measured gap, mostly an edge of absorption, by 0.7 eV on average, and was usually too wide."}, "notes": ["Whether the gap is direct is judged in the zone of the magnetic cell, which is twice as large as the crystal's primitive cell and folds its bands.", "Excitations within a partly filled d shell can absorb light far below this gap.", "The remaining notes are on the crystal's structure and ground state.", "r²SCAN+U can choose the wrong magnetic order, or give one to a crystal that really has none."], "structure": {"cell": {"a": 8.121, "b": 8.27, "c": 8.54, "alpha": 69.28, "beta": 62.95, "gamma": 67.54}, "sites": [["Co", "1a", 0, 0, 0], ["Co", "1h", 0.5, 0.5, 0.5], ["Co", "2i", 0.1538, 0.5368, 0.2978], ["Co", "2i", 0.2168, 0.3559, 0.8896], ["H", "2i", 0.4455, 0.3084, 0.0999], ["H", "2i", 0.4612, 0.6238, 0.814], ["Se", "2i", 0.0675, 0.7324, 0.7375], ["Se", "2i", 0.2966, 0.1694, 0.5629], ["Se", "2i", 0.3248, 0.8283, 0.2007], ["O", "2i", 0.0354, 0.4457, 0.1735], ["O", "2i", 0.0463, 0.195, 0.065], ["O", "2i", 0.0976, 0.3269, 0.5269], ["O", "2i", 0.1968, 0.7861, 0.1138], ["O", "2i", 0.2091, 0.0203, 0.7475], ["O", "2i", 0.2884, 0.6027, 0.7427], ["O", "2i", 0.3102, 0.6395, 0.3731], ["O", "2i", 0.3661, 0.2886, 0.6425], ["O", "2i", 0.4181, 0.3721, 0.1913], ["O", "2i", 0.4487, 0.2259, 0.9538]], "relaxed_in": "r²SCAN+U (U = 2.3 eV on Co)", "starting_structure": "a measured one from the Crystallography Open Database"}, "values": {"band_gap_eV": 4.32, "gap_type": "indirect, but nearly direct", "least_direct_gap_eV": 4.34, "sizes_of_the_largest_moments_within_atomic_spheres_μB": {"Co": 2.63}}, "ground_state": {"method": "r²SCAN+U", "program": "dft", "energy_above_hull_meV_per_atom": 0, "band_gap_eV": 3.3, "magnetic_order": "antiferromagnetic"}, "run_times": {"this_property": ["HSE06 single point with band energies (72 atoms, 4 k-points, bands at 4 k-points, spin-polarised): 2.0 min on 32 vCPUs (AMD EPYC)."]}}